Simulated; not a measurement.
{"series": "Capture at the (+2/+1) level of Cl on a group-IV site, in several hosts", "what_changes": "the host", "about": "These values are gathered from the members' own records, and the series may have further members that aren't given here. A pair of members is compared in the methods that have both. The methods disagree on it if two put it in opposite orders, each by more than any stated margin, and it's otherwise too close to tell if one is within that margin. Signs are counted likewise. A percentage is null where the mean size is within the margin. Agreement between methods doesn't show that they're right.", "quantities": [{"quantity": "the level above the valence band, in eV", "methods_and_checks": ["DFT, in supercells of 120 to 224 sites, with the screened hybrid HSE06, r²SCAN with 1/ε∞ of exact exchange (DD-r²SCAN), the middle-range hybrid HISS and plain r²SCAN. Each has its own band edges and its own curves, along the line between the two charges' minima. A small v is a vacancy. HSE06's levels passed their lab check, missing 55 measured ones, mostly in Si, Ge and GaN, by 0.13 eV on average (10% of the gap), while HISS's and r²SCAN's failed it. HSE06's differences within a host missed by 0.14 eV, nearly their own mean size, its only three in oxides were about 0.4 eV too shallow, and no gate oxide or silicon nitride was checked."], "members": [{"member": "Cl_Si in silicon", "note": "Its own record has further notes. It's outside the gap in r²SCAN.", "HSE06": 0.17, "DD-r²SCAN": 0.09, "r²SCAN": -0.06}, {"member": "Cl_C in 3C-SiC", "HSE06": 1.76, "DD-r²SCAN": 1.99, "HISS": 2.26, "r²SCAN": 1.3}, {"member": "Cl_C in 4H-SiC", "note": "It lies on the hexagonal site of C. Its own record has further notes.", "HSE06": 2.21, "DD-r²SCAN": 2.39, "HISS": 2.62, "r²SCAN": 1.78}, {"member": "Cl_C in diamond", "note": "Its own record has further notes.", "HSE06": 1.21, "DD-r²SCAN": 1.23, "HISS": 1.48, "r²SCAN": 0.69}], "agreement": {"margin": 0.03, "all methods": {"on_each_member's_sign": {"agree": 3, "disagree": 1}, "on_each_pair's_order": {"agree": 6, "disagree": 0}}, "DD-r²SCAN against HSE06": {"on_each_member's_sign": {"agree": 4, "disagree": 0}, "on_each_pair's_order": {"agree": 6, "disagree": 0}, "mean_difference": 0.0875, "mean_absolute_difference_as_percent_of_the_mean_size": 9.5, "mean_absolute_difference_in_changes_between_members_as_percent_of_their_mean_size": 16.3}, "r²SCAN against HSE06": {"on_each_member's_sign": {"agree": 3, "disagree": 1}, "on_each_pair's_order": {"agree": 6, "disagree": 0}, "mean_difference": -0.41, "mean_absolute_difference_as_percent_of_the_mean_size": 30.7, "mean_absolute_difference_in_changes_between_members_as_percent_of_their_mean_size": 13.5}, "HISS against HSE06": {"on_each_member's_sign": {"agree": 3, "disagree": 0}, "on_each_pair's_order": {"agree": 3, "disagree": 0}, "mean_difference": 0.393, "mean_absolute_difference_as_percent_of_the_mean_size": 22.8, "mean_absolute_difference_in_changes_between_members_as_percent_of_their_mean_size": 23.0}}}, {"quantity": "the mean of the two charges' relaxation energies, in eV", "methods_and_checks": ["DFT, in supercells of 120 to 224 sites, with the screened hybrid HSE06, r²SCAN with 1/ε∞ of exact exchange (DD-r²SCAN), the middle-range hybrid HISS and plain r²SCAN. Each has its own band edges and its own curves, along the line between the two charges' minima. A small v is a vacancy. These missed their lab check: 20 in HSE06, mostly in GaN, were too large by 0.17 eV on average (53% of their mean), as an offset and not a factor, though changes within a host were good to 28%."], "members": [{"member": "Cl_Si in silicon", "note": "Its own record has further notes.", "HSE06": 0.08, "DD-r²SCAN": 0.08, "r²SCAN": 0.05}, {"member": "Cl_C in 3C-SiC", "HSE06": 0.12, "DD-r²SCAN": 0.12, "HISS": 0.12, "r²SCAN": 0.12}, {"member": "Cl_C in 4H-SiC", "note": "It lies on the hexagonal site of C. Its own record has further notes.", "HSE06": 0.37, "DD-r²SCAN": 0.43, "HISS": 0.48, "r²SCAN": 0.33}, {"member": "Cl_C in diamond", "note": "Its own record has further notes.", "HSE06": 0.61, "DD-r²SCAN": 0.66, "HISS": 0.78}]}, {"quantity": "the classical barrier to capturing a hole, in eV, where the level is in the gap and the curves give one under 2.5", "methods_and_checks": ["DFT, in supercells of 120 to 224 sites, with the screened hybrid HSE06, r²SCAN with 1/ε∞ of exact exchange (DD-r²SCAN), the middle-range hybrid HISS and plain r²SCAN. Each has its own band edges and its own curves, along the line between the two charges' minima. A small v is a vacancy. These missed their lab check: half of 16 in HSE06 were 0.12 to 2.3 eV where the measured activation energy is under 0.09, so a high one doesn't show that the real capture is slow."], "members": [{"member": "Cl_Si in silicon", "note": "Its own record has further notes.", "HSE06": 0.02, "DD-r²SCAN": 0.0}, {"member": "Cl_C in 3C-SiC", "note": "HSE06's is over 2.5."}, {"member": "Cl_C in 4H-SiC", "note": "It lies on the hexagonal site of C. Its own record has further notes."}, {"member": "Cl_C in diamond", "note": "Its own record has further notes. HSE06's is 0.2 to 0.5, by where the extension begins."}]}]}